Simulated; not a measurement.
{"formula": "BiSe2", "space_group": "C2/m", "property": "refractive index and optical absorption", "method": {"name": "r²SCAN+rVV10 by independent particles, moved to HSE06's gap, without excitons, local fields, phonons or spin–orbit coupling", "program": "dft", "known_error": "In our tests on 54 crystals with direct gaps over 1.2 eV, it missed the refractive index measured below the gap by 3% on average, while Abbe numbers were about a quarter too high, and absorption near the edge was often only half the measured."}, "notes": ["Local fields, which are strong in a molecule or a molecular ion, would lower the index most along its bonds, and can halve the birefringence. If p, d or f levels of Bi form a band edge, spin–orbit coupling mixes them, which can shrink the spread between polarisations.", "The onsets share the error of HSE06's gap. In our tests on 56 compounds of Tl, Pb or Bi, HSE06 without spin–orbit coupling missed the measured gap by 0.5 eV on average, and was usually too wide.", "Coordinates of k are in the reciprocal axes of the conventional cell.", "The remaining notes are on the crystal's structure and ground state.", "A crystal with this formula and space group has been made, but this one began from another, predicted structure, and needn't have the same arrangement of atoms.", "The ground state's two gaps alone don't show whether spin–orbit coupling has inverted the bands.", "Without spin–orbit coupling, the gap in r²SCAN+rVV10 of a compound of Pb, Bi or Po can be far wider than the real one, as it is in PbTe and Bi₂Te₃.", "With spin–orbit coupling a gap in r²SCAN+rVV10 is usually too narrow, unless the bands are inverted, so it needn't be nearer the real one than the gap without."], "caution": "Some of these results are doubtful; see the notes after them.", "structure": {"cell": {"a": 9.819, "b": 4.335, "c": 8.095, "beta": 94.78}, "sites": [["Bi", "4i", 0.1917, 0, 0.2197], ["Se", "4i", 0.1305, 0, 0.8544], ["Se", "4i", 0.3869, 0, 0.5338]], "relaxed_in": "r²SCAN+rVV10", "starting_structure": "a calculated one from the Alexandria database"}, "values": {"refractive_index_at_long_wavelengths": 3.84, "electronic_permittivity": 14.7, "refractive_index_at_589_nm": 4.34, "refractive_index_at_589_nm_by_polarisation": {"at 16° from c": 3.77, "along b": 3.92, "at 11° from a": 5.23}, "birefringence_at_long_wavelengths": 0.517, "birefringence_at_589_nm": 1.46, "abbe_number": null, "onset_of_direct_absorption_at_1_per_μm_eV": 1.13, "onset_above_band_gap_eV": 0.3, "onset_of_direct_absorption_at_10_per_μm_eV": 1.55, "direct_absorption_at_589_nm_per_μm": 26, "efficiency_of_an_ideal_solar_cell_0.5_μm_thick_by_direct_absorption_percent": 21.3}, "ground_state": {"method": "r²SCAN+rVV10", "program": "dft", "energy_above_hull_meV_per_atom": 76, "magnetic_order": "none"}, "notes_on_the_results": {"notes": ["Every transition is moved up by 0.33 eV, which makes the least direct gap 1.09 eV, as in HSE06. The band gap in HSE06 is 0.83 eV, and without phonons nothing is absorbed between the two.", "The transition across r²SCAN+rVV10's least direct gap, at a point near k = (1.01, 0, −0.39), is allowed: its Kane energy 2|p|²/m is 1.29 eV, as a mean over polarisations. Another strong transition lies only 0.11 eV higher, and isn't counted.", "Some polarisation reaches 1 per μm at 1.09 eV, and at 1.42 eV all of them do, a spread of 0.33 eV. The first polarisation lies along b and the last at 18° from a, 90° apart.", "Up to 8 eV, the mean ε₂, smoothed, has a peak of 18 at 4.2 eV.", "Light of 589 nm lies above the direct gap, so the index there is the real part of a complex one, which we haven't tested and which can change fast with the wavelength. The mean index rises by 0.0688 from 656 to 486 nm, for an Abbe number of 48.5, which doesn't count, since the crystal absorbs at or near those wavelengths.", "Sunlight (AM1.5G) offers 52.9 mA/cm² above the band gap of 0.83 eV, of which a film 500 nm thick on a mirror, with no reflection at its front, absorbs 42.9 by direct transitions. With only the radiative loss of a perfect absorber with that gap, a film's efficiency would be 21.3%.", "Spin–orbit coupling, which is left out, narrows the least direct gap by 0.41 eV, and may move the onsets by as much. A solar cell's efficiency could be far from this one.", "Spin–orbit coupling may invert these bands, which would make this spectrum's edge false.", "The remaining notes are on the crystal's structure and ground state.", "Another structure of this formula, one from the Materials Project in space group C2/m too but with its atoms arranged differently, lies 61 meV per atom below the crystal."]}, "run_times": {"this_property": ["HSE06 single point with band energies, 2 runs (6 atoms, 98 k-points): 22 s (bands at 1 k-point) and 31 s (bands at 9 k-points) on 16 vCPUs (AMD EPYC).", "r²SCAN+rVV10 single point with independent-particle optics, 2 runs (6 atoms, 200 k-points): 31 s (1 k-point for the optics, 11 empty bands) and 6.8 min (31 empty bands) on 4 vCPUs (AMD EPYC).", "Together these used 44 vCPU-minutes."]}}